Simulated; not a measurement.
{"formula": "Li2PbMnI6", "space_group": "R3", "property": "refractive index and optical absorption", "method": {"name": "r²SCAN+U+rVV10 by independent particles, moved to HSE06's gap, without excitons, local fields, phonons or spin–orbit coupling", "program": "dft", "known_error": "We have no test on magnets, and in our tests on 54 other crystals with direct gaps over 1.2 eV, it missed the refractive index measured below the gap by 3% on average."}, "notes": ["In a magnet one shift for all transitions is crude, and those within an ion's own shell, which colour many such crystals, are missing. If p, d or f levels of Pb and I form a band edge, spin–orbit coupling mixes them, which can brighten a weak or forbidden transition, though not one that parity forbids.", "Spin–orbit coupling, which is left out, narrows the band gap by an estimated 0.66 eV, and may move the onsets by as much. A solar cell's efficiency could be far from this one.", "The onsets share the error of HSE06's gap. In our tests on 44 magnetic insulators of 3d metals, HSE06 missed the measured gap, mostly an edge of absorption, by 0.7 eV on average, and was usually too wide.", "The remaining notes are on the crystal's structure and ground state.", "In our tests on five chlorides and bromides, the gap in r²SCAN with a U was up to 1.5 eV too narrow.", "With spin–orbit coupling a gap in r²SCAN+U+rVV10 is usually too narrow, so it needn't be nearer the real one than the gap without.", "r²SCAN+U+rVV10 can choose the wrong magnetic order, or give one to a crystal that really has none."], "caution": "Some of these results are doubtful; see the notes after them.", "values": {"refractive_index_at_long_wavelengths": 2.25, "electronic_permittivity": 5.07, "refractive_index_at_589_nm": 2.38, "birefringence_at_long_wavelengths": 0.004, "birefringence_at_589_nm": 0.001, "abbe_number": 12, "onset_of_direct_absorption_at_1_per_μm_eV": 3.57, "onset_above_band_gap_eV": 0.07, "onset_of_direct_absorption_at_10_per_μm_eV": 3.78, "direct_absorption_at_589_nm_per_μm": 0, "efficiency_of_an_ideal_solar_cell_0.5_μm_thick_by_direct_absorption_percent": 1.0}, "structure": {"cell": {"a": 7.498, "c": 20.778}, "sites": [["Li", "3a", 0, 0, 0], ["Li", "3a", 0, 0, 0.4941], ["Pb", "3a", 0, 0, 0.1843], ["Mn", "3a", 0, 0, 0.6804], ["I", "9b", -0.0015, 0.3326, 0.7511], ["I", "9b", 0.013, 0.6375, 0.2583]], "relaxed_in": "r²SCAN+U+rVV10 (U = 1.7 eV on Mn)", "starting_structure": "a calculated one from the Alexandria database"}, "ground_state": {"method": "r²SCAN+U+rVV10", "program": "dft", "energy_above_hull_meV_per_atom": 37, "magnetic_order": "antiferromagnetic"}, "notes_on_the_results": {"notes": ["Every transition is moved up by 0.46 eV, which makes the least direct gap 3.53 eV, as in HSE06. The band gap in HSE06 is 3.50 eV, and without phonons nothing is absorbed between the two.", "The transition across r²SCAN+U+rVV10's least direct gap is weak: its Kane energy 2|p|²/m is 0.23 eV, as a mean over polarisations (0.22 across c and 0.27 along c). The first transition at that point whose mean Kane energy is 1 eV or more lies 0.55 eV higher.", "The polarisations' onsets lie close together: their spread, from where one reaches 1 per μm to where all do, is 0.05 eV.", "Up to 11 eV, the mean ε₂, smoothed by 0.1 eV, has peaks of 8.9 at 4.5 eV and 6.8 at 7.9 eV.", "The order of its spins splits polarisations that the given structure makes alike, so the spread of the onsets is unsure, and the birefringence may owe something to that order.", "The remaining notes are on the crystal's structure and ground state.", "The spins lie 7.5 Å or more apart and hardly couple, so they would be paramagnetic at all but the lowest temperatures.", "The ground state's band edges weren't searched for again with spin–orbit coupling, so its gap with that may be too wide."]}, "run_times": {"this_property": ["HSE06 single point with band energies (20 atoms, 12 k-points, bands at 12 k-points, spin-polarised): 4.1 min on 32 vCPUs (Intel Xeon).", "PBEsol+U single point (20 atoms, 4 k-points, spin-polarised): 29 s on 4 vCPUs (Intel Xeon).", "HSE06 single point (20 atoms, 12 k-points, spin-polarised): 50 s on 32 vCPUs (Intel Xeon).", "r²SCAN+U+rVV10 single point with independent-particle optics (20 atoms, 64 k-points, 263 bands, k·p interpolation between the k-points, spin-polarised): 8.3 min on 16 vCPUs (Intel Xeon).", "r²SCAN+U+rVV10 single point with independent-particle optics (20 atoms, 64 k-points, 1 k-point for the optics, 57 empty bands, spin-polarised): 2.0 min on 16 vCPUs (AMD EPYC).", "Together these used 5.4 vCPU-hours."]}}